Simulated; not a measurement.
{"formula": "Y4Al4O11", "space_group": "P1", "property": "spin–orbit splittings at the band edges", "method": {"name": "r²SCAN with spin–orbit coupling", "program": "dft", "known_error": "In our tests on 11 semiconductors with no atom heavier than tellurium, r²SCAN's split-off energies were typically 5% under the measured ones (in Carrier and Wei, arXiv:cond-mat/0403409), while its gaps are usually too narrow, and its spin splittings have had only one test against measurement (Sakano et al., arXiv:1205.3005)."}, "notes": ["The bands, and so the gap, were made self-consistent with spin–orbit coupling, with no atom moved.", "Coordinates of k are in the reciprocal axes of the conventional cell.", "The remaining notes are on the crystal's structure and ground state.", "The gap in r²SCAN is typically 20 to 30% too narrow, by our tests."], "structure": {"cell": {"a": 5.183, "b": 5.309, "c": 7.375, "alpha": 89.96, "beta": 89.92, "gamma": 89.84}, "sites": [["Y", "1a", 0, 0, 0], ["Y", "1a", 0.0222, 0.1017, 0.5], ["Y", "1a", 0.4956, 0.6001, 0.5039], ["Y", "1a", 0.5221, 0.4998, 0.0019], ["Al", "1a", 0.0102, 0.5513, 0.2509], ["Al", "1a", 0.0111, 0.5493, 0.7503], ["Al", "1a", 0.5112, 0.0492, 0.751], ["Al", "1a", 0.5113, 0.0505, 0.2516], ["O", "1a", 0.0941, 0.5709, 0.0002], ["O", "1a", 0.2194, 0.8424, 0.294], ["O", "1a", 0.2186, 0.8432, 0.707], ["O", "1a", 0.3032, 0.3432, 0.2966], ["O", "1a", 0.4267, 0.0738, 0], ["O", "1a", 0.5908, 0.0321, 0.5018], ["O", "1a", 0.7177, 0.7579, 0.7944], ["O", "1a", 0.7194, 0.7603, 0.2058], ["O", "1a", 0.8018, 0.2588, 0.7934], ["O", "1a", 0.8037, 0.2583, 0.2066], ["O", "1a", 0.9266, 0.531, 0.5004]], "relaxed_in": "r²SCAN", "starting_structure": "a calculated one from the Open Quantum Materials Database"}, "values": {"r²SCAN_gap_without_the_coupling_eV": 2.2, "r²SCAN_gap_with_the_coupling_eV": 2.2, "valence_top_at": "zone-boundary point k = (0.5, 0.5, 0.5)", "conduction_bottom_at": "near k = (0.03, 0.03, 0.03)", "valence_spin_splitting_meV": 0, "valence_spin_splitting_coefficient_α_eV_Å": "under 0.05", "conduction_spin_splitting_meV": 6, "conduction_spin_splitting_coefficient_α_eV_Å": 0.06}, "ground_state": {"method": "r²SCAN", "program": "dft", "energy_above_hull_meV_per_atom": 82, "magnetic_order": "none"}, "notes_on_the_results": {"notes": ["Without the coupling, neither edge is a threefold level that lies clear of the other bands, so no split-off energy is given.", "Spins at the valence edge: the band's two branches lie within 1 meV of each other. Near the zone-boundary point k = (0.5, 0.5, 0.5) they have no splitting that is linear in k, or one with a coefficient under 0.05 eV Å.", "Spins at the conduction edge: the band's two branches lie 6.2 meV apart. The edge lies 0.053 Å⁻¹ from Γ, where time reversal makes them meet, and 1.5 meV lower than the band there. Near Γ they part by 2αk, with a linear coefficient α of 0.06 eV Å roughly along [3 2 1] and next to nothing across it. The spins keep mostly to one axis, roughly along [3 −2 −1]. Their component along it makes up 90% of their squared length, with each direction of k weighted by its splitting squared. By the same measure, Rashba's pattern makes up 34%."]}, "run_times": {"this_property": ["r²SCAN+SOC single point with band energies (19 atoms, 48 k-points, with a search for the band edges over many further k-points): 45 s on 16 vCPUs (AMD EPYC)."]}}